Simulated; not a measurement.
{"formula": "K3BiPu2Se6", "space_group": "C2/m", "property": "a calculation that gave no result", "of": {"calculation": "a calculation of field gradients", "settings": {"element": "Bi", "spin_orbit": false}}, "method": {"name": "a calculation of field gradients, for the crystal as relaxed in r²SCAN+rVV10", "program": "dft"}, "notes": ["The remaining notes are on the crystal's structure and ground state.", "A partly filled 5f shell has several states in r²SCAN, and a calculation can end in one that is up to 0.1 eV per atom above the lowest, with another gap and another ranking of the magnetic orders.", "r²SCAN puts the filled 5f levels of plutonium too high and the empty ones too low, so the real gap may be much wider than r²SCAN's. The ground state leaves out spin–orbit coupling, which may narrow or close its gap.", "r²SCAN+rVV10 can choose the wrong magnetic order, or give one to a crystal that really has none."], "caution": "The crystal's structure or ground state is in some doubt; see the notes after the results.", "structure": {"cell": {"a": 7.437, "b": 12.872, "c": 7.928, "beta": 108.23}, "sites": [["K", "2a", 0, 0, 0], ["K", "4g", 0, 0.335, 0], ["Bi", "2d", 0, 0.5, 0.5], ["Pu", "4h", 0, 0.1669, 0.5], ["Se", "4i", 0.2354, 0, 0.7117], ["Se", "8j", 0.2383, 0.3323, 0.7123]], "relaxed_in": "r²SCAN+rVV10", "starting_structure": "a calculated one from the Alexandria database"}, "ground_state": {"method": "r²SCAN+rVV10", "program": "dft", "energy_above_hull_meV_per_atom": 0, "magnetic_order": "antiferromagnetic"}, "notes_on_the_results": {"notes": ["It was stopped before it finished.", "The remaining notes are on the crystal's structure and ground state.", "The ground state's moments on plutonium are the spins alone, without the orbital moments that spin–orbit coupling brings. The real moments on plutonium, and their order, may be quite different, or they may vanish.", "In its magnetic order, a distortion shifts atoms by up to 0.02 Å, which is averaged out in the structure that is given."]}, "run_times": {"this_calculation": ["r²SCAN+rVV10 single point with electric field gradients, with its SCF unconverged, 2 runs (48 atoms, 48 k-points, spin-polarised, 800 eV cutoff): 84 min to 4.4 h each on 32 vCPUs (Intel Xeon).", "r²SCAN+rVV10 single point with electric field gradients, out of memory (48 atoms, 48 k-points, spin-polarised, 800 eV cutoff): 3 s on 32 vCPUs (Intel Xeon).", "Together these used 186 vCPU-hours."]}}